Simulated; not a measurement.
{"formula": "Rb4KPu3O12", "space_group": "Im-3m", "property": "refractive index and optical absorption", "method": {"name": "r²SCAN by independent particles, moved to HSE06's gap, without excitons, local fields, phonons or spin–orbit coupling", "program": "dft", "known_error": "In our test on PbTe, whose gap spin–orbit coupling nearly closes, this method falsely made it a solar cell of 28% efficiency."}, "notes": ["Spin–orbit coupling, which is left out, splits a partly filled f shell, and may change the gap and this spectrum markedly.", "The onsets share the error of HSE06's gap. We have no test on such magnets, and in our tests on four magnetic dioxides of actinides HSE06 missed the measured gap by 0.3 eV on average.", "Coordinates of k are in the reciprocal axes of the conventional cell.", "The remaining notes are on the crystal's structure and ground state.", "A partly filled 5f shell has several states in r²SCAN, and a calculation can end in one that is up to 0.1 eV per atom above the lowest, with another gap and another ranking of the magnetic orders.", "r²SCAN puts the filled 5f levels of plutonium too high and the empty ones too low, so the real gap may be much wider than r²SCAN's, as it was by 1.5 to 2 eV in our tests of three dioxides.", "The ground state's two gaps alone don't show whether spin–orbit coupling has inverted the bands.", "With spin–orbit coupling a gap in r²SCAN is usually too narrow, unless the bands are inverted, so it needn't be nearer the real one than the gap without.", "r²SCAN can choose the wrong magnetic order, or give one to a crystal that really has none."], "caution": "Some of these results are doubtful; see the notes after them.", "structure": {"cell": {"a": 8.742}, "sites": [["Rb", "8c", 0.25, 0.25, 0.25], ["K", "2a", 0, 0, 0], ["Pu", "6b", 0, 0.5, 0.5], ["O", "12d", 0.25, 0, 0.5], ["O", "12e", 0.2907, 0, 0]], "relaxed_in": "r²SCAN", "starting_structure": "a calculated one from the Alexandria database"}, "values": {"refractive_index_at_long_wavelengths": 2.1, "electronic_permittivity": 4.43, "refractive_index_at_589_nm": 2.29, "abbe_number": null, "onset_of_direct_absorption_at_1_per_μm_eV": 2.49, "onset_above_band_gap_eV": 0.27, "onset_of_direct_absorption_at_10_per_μm_eV": 2.69, "direct_absorption_at_589_nm_per_μm": 0, "efficiency_of_an_ideal_solar_cell_0.5_μm_thick_by_direct_absorption_percent": 10.6}, "ground_state": {"method": "r²SCAN", "program": "dft", "energy_above_hull_meV_per_atom": 0, "magnetic_order": "ferrimagnetic"}, "notes_on_the_results": {"notes": ["Spin–orbit coupling takes much of r²SCAN's gap, so this spectrum, which lacks it, may be far from the real one.", "Every transition is moved up by 1.87 eV, which makes the least direct gap 2.49 eV, as in HSE06. The band gap in HSE06 is 2.22 eV, and without phonons nothing is absorbed between the two.", "The transition across r²SCAN's least direct gap, at a point near k = (0.29, 0, 0), is weak: its Kane energy 2|p|²/m is 0.02 eV, as a mean over polarisations. That is summed over the 2 transitions within about 0.03 eV of the lowest. No transition at that point up to 3.0 eV higher has a mean Kane energy of 1 eV.", "The polarisations' onsets lie close together: their spread, from where one reaches 1 per μm to where all do, is 0.03 eV.", "Up to 9 eV, the mean ε₂, smoothed by 0.1 eV, has peaks of 4.3 at 2.8 eV, 3.1 at 4.0 eV, 3.2 at 6.3 eV and 3.0 at 7.8 eV.", "The mean index rises by 0.3857 from 656 to 486 nm, for an Abbe number of 3.4, which doesn't count, since the crystal absorbs at or near those wavelengths.", "Sunlight (AM1.5G) offers 10.3 mA/cm² above the band gap of 2.22 eV, of which a film 500 nm thick on a mirror, with no reflection at its front, absorbs 6.0 by direct transitions. With only the radiative loss of a perfect absorber with that gap, a film's efficiency would be 10.6%. That is as uncertain as the absorption near the edge.", "The shift exceeds the gap that it corrects, so the strength of the absorption near the edge is uncertain. Where that absorption is strong, the index is uncertain too, even at long wavelengths. In a magnet one shift for all transitions is crude, and those within an ion's own shell, which colour many such crystals, are missing. Its magnetic order, with its orbitals, has less symmetry than the given structure, and so adds to any difference between polarisations. Domains, or warmth, would average that part out. With Pu, spin–orbit coupling could lower the edge by anything from almost nothing to about 1.2 eV, and no value from this spectrum is corrected for that. If p, d or f levels of Pu form a band edge, spin–orbit coupling mixes them, which can brighten a weak or forbidden transition, though not one that parity forbids. r²SCAN misplaces the f levels of Pu, so the transitions from or to them are unreliable.", "The order of its spins splits polarisations that the given structure makes alike, so the spread of the onsets is unsure, and the birefringence may owe something to that order.", "The remaining notes are on the crystal's structure and ground state.", "The ground state's moments on plutonium are the spins alone, without the orbital moments that spin–orbit coupling brings. The real moments on plutonium, and their order, may be quite different, or they may vanish.", "A distortion to a lower symmetry shifts atoms by up to 0.08 Å, which is averaged out in the structure that is given."]}, "run_times": {"this_property": ["HSE06 single point with band energies, 3 runs (20 atoms, 3×3×3 k-mesh, spin-polarised): from 2.0 min (bands at 1 k-point) to 4.5 min (bands at 5 k-points) on 16 vCPUs, summing to 9.4 min.", "PBEsol+U single point, 2 runs (20 atoms, 2×2×2 k-mesh, spin-polarised): 18 to 24 s each on 4 vCPUs (Intel Xeon).", "PBEsol+U search for the lowest filling of the orbitals (20 atoms, 2×2×2 k-mesh, spin-polarised, light settings): 1.7 min on 4 vCPUs (Intel Xeon).", "r²SCAN single point with independent-particle optics, 2 runs (20 atoms, 5×5×5 k-mesh, spin-polarised): 89 s (1 k-point for the optics, 63 empty bands) and 4.8 min (104 empty bands, k·p interpolation between the k-points) on 16 vCPUs (Intel Xeon).", "Together these used 4.4 vCPU-hours."]}}